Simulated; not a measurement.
{"formula": "RaPd2S4", "space_group": "P2_1/m", "property": "refractive index and optical absorption", "method": {"name": "r²SCAN by independent particles, moved to HSE06's gap, without excitons, local fields, phonons or spin–orbit coupling", "program": "dft", "known_error": "In our tests on 54 crystals with direct gaps over 1.2 eV, it missed the refractive index measured below the gap by 3% on average, while Abbe numbers were about a quarter too high, and absorption near the edge was often only half the measured."}, "notes": ["The onsets share the error of HSE06's gap. In our tests on nine compounds of Pd, Pt or Ir without moments, none an oxide, fluoride or chloride, HSE06 missed the measured gap by 0.3 eV on average, either way.", "Coordinates of k are in the reciprocal axes of the conventional cell.", "The remaining notes are on the crystal's structure and ground state.", "Nearly all the compounds of Ra from which the hull is built are copies of like elements' compounds, so a missing competing phase is likelier than usual.", "The gap in r²SCAN is typically 20 to 30% too narrow, by our tests."], "caution": "Some of these results are doubtful; see the notes after them.", "values": {"refractive_index_at_long_wavelengths": 2.85, "electronic_permittivity": 8.13, "refractive_index_at_589_nm": 3.52, "refractive_index_at_589_nm_by_polarisation": {"perpendicular to the ab plane": 3.27, "along b": 3.45, "along a": 3.81}, "birefringence_at_long_wavelengths": 0.186, "birefringence_at_589_nm": 0.547, "abbe_number": null, "onset_of_direct_absorption_at_1_per_μm_eV": 2.09, "onset_above_band_gap_eV": 0.27, "onset_of_direct_absorption_at_10_per_μm_eV": 2.44, "direct_absorption_at_589_nm_per_μm": 1.4, "efficiency_of_an_ideal_solar_cell_0.5_μm_thick_by_direct_absorption_percent": 17.4}, "structure": {"cell": {"a": 6.855, "b": 6.868, "c": 7.383, "beta": 110.81}, "sites": [["Ra", "2e", 0.2784, 0.25, 0.4906], ["Pd", "2a", 0, 0, 0], ["Pd", "2e", 0.5149, 0.25, 0.0106], ["S", "2e", 0.0211, 0.25, 0.7905], ["S", "2e", 0.7907, 0.25, 0.5146], ["S", "4f", 0.3655, 0.4966, 0.1362]], "relaxed_in": "r²SCAN", "starting_structure": "a guess, made by putting other elements into another crystal's structure, with its cell estimated from like compounds, by learned potentials and a fit to DFT's volumes"}, "ground_state": {"method": "r²SCAN", "program": "dft", "energy_above_hull_meV_per_atom": 0, "magnetic_order": "none"}, "notes_on_the_results": {"notes": ["Every transition is moved up by 0.76 eV, which makes the least direct gap 2.07 eV, as in HSE06. The band gap in HSE06 is 1.82 eV, and without phonons nothing is absorbed between the two.", "The transition across r²SCAN's least direct gap, at a point near k = (0.44, 0, −0.33), is weak: its Kane energy 2|p|²/m is 0.27 eV, as a mean over polarisations. The first transition at that point whose mean Kane energy is 1 eV or more lies 1.38 eV higher.", "Some polarisation reaches 1 per μm at 2.07 eV, and at 2.21 eV all of them do, a spread of 0.14 eV. The first polarisation lies at 24° from a and the last perpendicular to the ab plane, 66° apart.", "Up to 9 eV, the mean ε₂, smoothed by 0.1 eV, has peaks of 12 at 3.0 eV and 6.4 at 7.0 eV.", "Light of 589 nm lies above the direct gap, so the index there is the real part of a complex one, which we haven't tested and which can change fast with the wavelength. The mean index rises by 0.7711 from 656 to 486 nm, for an Abbe number of 3.3, which doesn't count, since the crystal absorbs at or near those wavelengths.", "Sunlight (AM1.5G) offers 19.0 mA/cm² above the band gap of 1.82 eV, of which a film 500 nm thick on a mirror, with no reflection at its front, absorbs 12.5 by direct transitions. With only the radiative loss of a perfect absorber with that gap, a film's efficiency would be 17.4%."]}, "run_times": {"this_property": ["HSE06 single point with band energies (14 atoms, 48 k-points, bands at 5 k-points): 63 s on 32 vCPUs (Intel Xeon).", "r²SCAN single point with independent-particle optics, 2 runs (14 atoms, 48 k-points): 59 s (1 k-point for the optics, 51 empty bands) and 22 min (91 empty bands, k·p interpolation between the k-points) on 4 vCPUs (Intel Xeon).", "Together these used 2.1 vCPU-hours."]}}